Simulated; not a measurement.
{"formula": "K2ZrI2Br4", "space_group": "C2/m", "property": "refractive index and optical absorption", "method": {"name": "r²SCAN+rVV10 by independent particles, moved to HSE06's gap, without excitons, local fields, phonons or spin–orbit coupling", "program": "dft", "known_error": "In our tests on 54 crystals with direct gaps over 1.2 eV, it missed the refractive index measured below the gap by 3% on average, while Abbe numbers were about a quarter too high, and absorption near the edge was often only half the measured."}, "notes": ["If p, d or f levels of I form a band edge, spin–orbit coupling mixes them, which can brighten a weak or forbidden transition, though not one that parity forbids.", "The onsets share the error of HSE06's gap. In our tests on 150 semiconductors to which it gave 1 to 4 eV, HSE06 missed the measured gap by 0.3 eV on average, and was up to about 1 eV too narrow in ionic ones.", "Coordinates of k are in the reciprocal axes of the conventional cell.", "The remaining notes are on the crystal's structure and ground state.", "The gap of a halide in r²SCAN+rVV10 is typically 25 to 35% too narrow, by our tests.", "With spin–orbit coupling a gap in r²SCAN+rVV10 is usually too narrow, so it needn't be nearer the real one than the gap without."], "caution": "Some of these results are doubtful; see the notes after them.", "structure": {"cell": {"a": 13.412, "b": 7.484, "c": 7.636, "beta": 124.11}, "sites": [["K", "4i", 0.2482, 0, 0.7902], ["Zr", "2a", 0, 0, 0], ["I", "4i", 0.2521, 0, 0.3344], ["Br", "8j", 0.0396, 0.2465, 0.801]], "relaxed_in": "r²SCAN+rVV10", "starting_structure": "a calculated one from the Alexandria database"}, "values": {"refractive_index_at_long_wavelengths": 1.98, "electronic_permittivity": 3.93, "refractive_index_at_589_nm": 2.09, "refractive_index_at_589_nm_by_polarisation": {"at 15° from c": 2.04, "along b": 2.05, "at 49° from a": 2.17}, "birefringence_at_long_wavelengths": 0.085, "birefringence_at_589_nm": 0.129, "abbe_number": 11, "onset_of_direct_absorption_at_1_per_μm_eV": 3.36, "onset_above_band_gap_eV": 0.03, "onset_of_direct_absorption_at_10_per_μm_eV": 3.44, "direct_absorption_at_589_nm_per_μm": 0, "efficiency_of_an_ideal_solar_cell_0.5_μm_thick_by_direct_absorption_percent": 1.9}, "ground_state": {"method": "r²SCAN+rVV10", "program": "dft", "energy_above_hull_meV_per_atom": 13, "magnetic_order": "none"}, "notes_on_the_results": {"notes": ["Every transition is moved up by 0.65 eV, which makes the least direct gap 3.36 eV, as in HSE06. That is also its band gap, to within 0.02 eV.", "The transition across r²SCAN+rVV10's least direct gap, at a point near k = (0.04, 0, −0.08), is weak: its Kane energy 2|p|²/m is 0.81 eV, as a mean over polarisations. That is summed over the 2 transitions within about 0.03 eV of the lowest. The first transition at that point whose mean Kane energy is 1 eV or more lies 0.25 eV higher. But absorption is strong just above that gap, so the transition across the least direct gap doesn't describe the edge.", "The polarisations' onsets lie close together: their spread, from where one reaches 1 per μm to where all do, is 0.02 eV.", "Up to 10 eV, the mean ε₂, smoothed by 0.1 eV, has peaks of 4.5 at 3.6 eV, 2.9 at 4.3 eV, 4.1 at 5.7 eV and 4.8 at 8.4 eV.", "Spin–orbit coupling, which is left out, narrows the least direct gap by 0.30 eV, and may move the onsets by as much."]}, "run_times": {"this_property": ["HSE06 single point with band energies (9 atoms, 3×3×3 k-mesh, bands at 8 k-points): 21 s on 16 vCPUs (Intel Xeon).", "r²SCAN+rVV10 single point with independent-particle optics (9 atoms, 48 k-points, 24-point k-mesh for the optics, 106 bands, k·p interpolation between the k-points): 66 s on 4 vCPUs (Intel Xeon).", "r²SCAN+rVV10 single point with independent-particle optics (9 atoms, 48 k-points, 1 k-point for the optics, 28 empty bands): 40 s on 4 vCPUs (Intel Xeon).", "Together these used 13 vCPU-minutes."]}}